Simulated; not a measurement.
{"formula": "Na2PdSe2", "space_group": "Immm", "property": "spin–orbit splittings at the band edges", "method": {"name": "r²SCAN with spin–orbit coupling", "program": "dft", "known_error": "In our tests on 11 semiconductors with no atom heavier than tellurium, r²SCAN's split-off energies were typically 5% under the measured ones (in Carrier and Wei, arXiv:cond-mat/0403409), while its gaps are usually too narrow, and its spin splittings have had only one test against measurement (Sakano et al., arXiv:1205.3005)."}, "notes": ["The bands, and so the gap, were made self-consistent with spin–orbit coupling, with no atom moved.", "The crystal has an inversion, which with time reversal keeps every level twofold, so no band's spins are split.", "Coordinates of k are in the reciprocal axes of the conventional cell."], "caution": "The crystal's structure or ground state is in some doubt; see the notes after the results.", "values": {"r²SCAN_gap_without_the_coupling_eV": 0.46, "r²SCAN_gap_with_the_coupling_eV": 0.46, "valence_top_at": "zone-boundary point k = (0, 0, 1)", "conduction_bottom_at": "near k = (0.26, 0.49, 0.06)", "valence_spin_splitting_meV": 0, "valence_spin_splitting_coefficient_α_eV_Å": 0, "conduction_spin_splitting_meV": 0, "conduction_spin_splitting_coefficient_α_eV_Å": 0}, "structure": {"cell": {"a": 3.669, "b": 7.009, "c": 8.663}, "sites": [["Na", "4i", 0, 0, 0.2962], ["Pd", "2b", 0, 0.5, 0.5], ["Se", "4g", 0, 0.2386, 0]], "relaxed_in": "r²SCAN", "starting_structure": "a calculated one from the Alexandria database"}, "ground_state": {"method": "r²SCAN", "program": "dft", "energy_above_hull_meV_per_atom": 14, "magnetic_order": "none"}, "notes_on_the_results": {"notes": ["Without the coupling, neither edge is a threefold level that lies clear of the other bands, so no split-off energy is given.", "The remaining notes are on the crystal's structure and ground state.", "The crystal lies 14 meV per atom above another structure of this formula, one from the Materials Project in space group Cmc2_1.", "In r²SCAN, a gap as narrow as this crystal's is often half the real one, or less."]}, "run_times": {"this_property": ["r²SCAN+SOC single point with band energies (5 atoms, 144 k-points, with a search for the band edges over many further k-points): 9 s on 16 vCPUs (Intel Xeon)."]}}